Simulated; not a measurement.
{"formula": "LaIrGeP", "space_group": "P4/nmm", "property": "relaxed structure and formation energy", "method": {"name": "r²SCAN", "program": "our DFT code", "known_error": "On compounds other than oxides and halides in our tests, it missed measured formation enthalpies by 0.06 eV per atom and volumes by 1.6% on average. Its competing phases and elements may have used any of our builds. Put on one zero, their energies agreed within 0.13 meV per atom in nine of ten, but about one magnetic run in fifty ended in another state."}, "notes": ["A learned potential took the relaxation's first steps, and DFT finished it. No distortion of lower symmetry was looked for, except any that an order of spins or orbitals brings, so the crystal may be unstable against one.", "The values with spin–orbit coupling rest on a further run, with no atom moved. All the others leave it out. In our tests on six compounds, our DFT code and VASP differed by 0.01 eV per atom on average in the coupling's effect on the formation energy.", "The hull is built from a list of measured and predicted phases of these elements, in the same method. Most of those were relaxed by a learned potential and then loosely by DFT, which in a few left the potential's cell as it was.", "In our tests the cohesive energies of 22 transition metals missed by 0.4 eV per atom on average, and a compound carries its elements' errors in proportion.", "The states at the Fermi level are averaged over about 0.1 eV.", "Our list of phases has no other structure of this formula, so none was compared."], "structure": {"origin_choice": 2, "cell": {"a": 4.19, "c": 9.531}, "sites": [["La", "2c", 0.25, 0.25, 0.3057], ["Ir", "2a", 0.75, 0.25, 0], ["Ge", "2c", 0.25, 0.25, 0.8674], ["P", "2c", 0.25, 0.25, 0.6254]], "relaxed_in": "r²SCAN", "before_relaxation": {"source": "a calculated one from the Alexandria database", "space_group": "P4/nmm", "origin_choice": 2, "cell": {"a": 4.202, "c": 9.55}, "sites": [["La", "2c", 0.25, 0.25, 0.3058], ["Ir", "2a", 0.75, 0.25, 0], ["Ge", "2c", 0.25, 0.25, 0.8648], ["P", "2c", 0.25, 0.25, 0.6225]]}}, "values": {"formation_energy_eV_per_atom": -1.067, "energy_above_hull_meV_per_atom": 50, "cohesive_energy_eV_per_atom": 5.65, "band_gap_eV": 0.0, "states_at_fermi_level_per_eV_per_atom": 0.34, "unenhanced_sommerfeld_coefficient_mJ_per_K2_per_mol_of_atoms": 0.81, "density_g_per_cm3": 8.63, "volume_Å3_per_atom": 20.91, "magnetic_order": "none", "formation_energy_with_spin_orbit_eV_per_atom": -1.055, "band_gap_with_spin_orbit_eV": 0.0, "states_at_fermi_level_with_spin_orbit_per_eV_per_atom": 0.34, "dimensions_of_bonding": 3, "is_polar": false, "nearest_neighbours_Å": {"Ge–P": 2.31, "Ir–Ge": 2.45, "La–P": 3.03}, "neighbours": {"La": "5 P (4 at 3.03 and 1 at 3.05 Å), 4 Ge at 3.39 Å and 4 Ir at 3.59 Å", "Ir": "4 Ge at 2.45 Å, 4 Ir at 2.96 Å and 4 La at 3.59 Å", "Ge": "1 P at 2.31 Å, 4 Ir at 2.45 Å and 4 La at 3.39 Å", "P": "1 Ge at 2.31 Å and 5 La (4 at 3.03 and 1 at 3.05 Å) [PGeLa₅ octahedron, angles 78 to 102°]"}, "shortest_distances_of_other_pairs_Å": {"Ge–Ge": 3.89}, "lowest_mixture_of_other_formulas": [{"formula": "LaP", "space_group": "Fm-3m", "share_of_atoms": 0.278, "formation_energy_eV_per_atom": -1.823, "structure_is_from": "the Materials Project"}, {"formula": "LaIr2Ge2", "space_group": "P4/nmm", "share_of_atoms": 0.278, "formation_energy_eV_per_atom": -0.869, "structure_is_from": "the Materials Project"}, {"formula": "La2Ir3Ge5", "space_group": "Ibam", "share_of_atoms": 0.278, "formation_energy_eV_per_atom": -0.833, "structure_is_from": "the Materials Project"}, {"formula": "IrP2", "space_group": "P2_1/c", "share_of_atoms": 0.167, "formation_energy_eV_per_atom": -0.829, "structure_is_from": "the Materials Project"}], "energy_above_that_mixture_meV_per_atom": 50}, "notes_on_the_results": {"notes": ["Through its 5 P, La shares edges with 8 La, and corners with 4 La (La–P–La 155°). That count leaves out Ir and Ge.", "The formation energy is relative to double hcp La, fcc Ir, diamond Ge and black P (measured enthalpies usually start from red P or else from white P, which lies higher).", "No lower state came from starting with parallel or opposed spins."]}, "run_times": {"relaxation_and_ground_state": ["The learned potential PET-MAD, first guess at the structure, which DFT may not use (8 atoms): 11 s on 4 vCPUs (Intel Xeon).", "Our DFT code, r²SCAN single point, 10 runs: from 6 s (8 atoms, 196 k-points, light settings) to 18 s (16 atoms, 98 k-points, spin-polarised, light settings) on 4 vCPUs (AMD EPYC), summing to 1.9 min.", "Our DFT code, r²SCAN single point, 2 runs (16 atoms, spin-polarised, light settings): 10 s (108 k-points) and 11 s (100 k-points) on 16 vCPUs (AMD EPYC).", "Our DFT code, r²SCAN relaxation (8 atoms, 256 k-points, 6 steps): 20 s on 4 vCPUs (AMD EPYC).", "Our DFT code, r²SCAN single point with band energies (8 atoms, 256 k-points, bands at 144 k-points): 19 s on 4 vCPUs (AMD EPYC).", "Our DFT code, r²SCAN single point with density of states (8 atoms, 147 k-points, 1,176-point k-mesh for the density of states): 15 s on 4 vCPUs (AMD EPYC).", "Our DFT code, r²SCAN+SOC single point with density of states (8 atoms, 147 k-points, 1,176-point k-mesh for the density of states): 16 s on 16 vCPUs (AMD EPYC).", "Together these used 22 vCPU-minutes."]}}